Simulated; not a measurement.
{"formula": "CuAgAl", "space_group": "P2_1/m", "property": "electric field gradients and quadrupole couplings", "method": {"name": "r²SCAN", "program": "dft", "known_error": "In our tests on 74 crystals, 83 quadrupole couplings of various elements lay typically 10% from the measured ones, and within 25% four times in five, though small ones can be far off."}, "notes": ["The gradients are for atoms at rest. Vzz is the tensor's principal value of largest size. A coupling is the size of eQVzz/h, for the isotope's tabulated quadrupole moment Q (Stone, IAEA, INDC(NDS)-0833, 2021)."], "caution": "Some of these results are doubtful; see the notes after them.", "values": {"sites": {"Cu": {"Vzz_1e21_V_per_m2": 1.45, "asymmetry": 0.98, "isotope": "63Cu", "quadrupole_coupling_size_MHz": 7.73, "highest_NQR_line_MHz": 4.44}, "Ag": {"Vzz_1e21_V_per_m2": -3.29, "asymmetry": 0.07}, "Al": {"Vzz_1e21_V_per_m2": 0.9, "asymmetry": 0.03, "isotope": "27Al", "quadrupole_coupling_size_MHz": 3.19, "highest_NQR_line_MHz": 0.957}}}, "structure": {"cell": {"a": 4.722, "b": 4.39, "c": 4.802, "beta": 119.29}, "sites": [["Cu", "2e", 0.028, 0.25, 0.366], ["Ag", "2e", 0.3247, 0.25, 0.0089], ["Al", "2e", 0.6833, 0.25, 0.6642]], "relaxed_in": "r²SCAN", "starting_structure": "a calculated one from the Alexandria database"}, "ground_state": {"method": "r²SCAN", "program": "dft", "energy_above_hull_meV_per_atom": 86, "magnetic_order": "none"}, "notes_on_the_results": {"notes": ["By Löwdin's projections, Cu's d orbitals hold 9.76 electrons, and dxy + dx²−y² − (dxz + dyz)/2 − dz² is 0.00, with z along the axis of Vzz. These counts move charge from anions to cations, so they compare only between sites with like neighbours, and to about 0.03 electron. A positive imbalance makes Vzz more positive, but uneven p orbitals, which aren't counted, often outweigh it.", "At Ag and Al, a coarser mesh of k-points may change the gradient by up to a quarter, or by 0.04 × 10²¹ V/m² where it is small.", "Where the asymmetry is near 1, Vzz's sign and axis say little."]}, "run_times": {"this_property": ["r²SCAN single point with electric field gradients, 2 runs (6 atoms): 34 s (4,896 k-points) and 51 s (2,184 k-points) on 16 vCPUs (Intel Xeon).", "r²SCAN single point (6 atoms, 1,008 k-points): 50 s on 4 vCPUs (Intel Xeon).", "Together these used 26 vCPU-minutes."]}}